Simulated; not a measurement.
{"formula": "WFe4Ru", "space_group": "F-43m", "property": "magnetic ground state among collinear orders", "method": {"name": "r²SCAN", "program": "dft", "known_error": "On metals of V to Ni other than oxides and halides in our tests, it told rightly whether a magnet has a net moment or is an antiferromagnet in 82 of 96, made strong magnets' net moments 14% too large on average, and gave moments to 13 of 22 that have no magnetic order. Its competing phases and elements may have used any of our builds. Put on one zero, their energies agreed within 0.13 meV per atom in nine of ten, but about one magnetic run in fifty ended in another state."}, "notes": ["The moments are spins alone, and a site's is that within a sphere whose radius is about 0.4 of its atom's shortest bond.", "The values with spin–orbit coupling rest on a further run, with no atom moved and the spins started along c. All the others leave it out.", "Moments that are too large can reverse the polarisation's sign, as they do in iron.", "r²SCAN puts the magnetic metals Cr, Fe and Co too low in energy beside many of their compounds, so one that has been made can seem unstable, most of all where that element is among its competing phases.", "In our tests r²SCAN made most magnetic metals' net moments too large, a few by over half. A weak moment can be several times too large, and even a large one may not be real.", "The magnetic orders were compared without spin–orbit coupling, which is strong on Ru, and can change which is lowest."], "caution": "Some of these results are doubtful; see the notes after them.", "structure": {"cell": {"a": 6.696}, "sites": [["W", "4a", 0, 0, 0], ["Fe", "16e", 0.625, 0.625, 0.625], ["Ru", "4c", 0.25, 0.25, 0.25]], "relaxed_in": "r²SCAN", "starting_structure": "a calculated one from the Alexandria database"}, "values": {"magnetic_order": "ferrimagnetic", "kind_of_order_is_decided_in_this_method": true, "net_moment_μB_per_formula_unit": 9.94, "magnetisation_T": 1.54, "site_moments_μB": {"W": -0.61, "Fe": 2.55, "Ru": 0.84}, "spin_polarisation_at_fermi_level_percent": -51, "with_spin_orbit": {"sizes_of_spin_moments_μB": {"W": 0.61, "Fe": 2.55, "Ru": 0.84}, "net_spin_moment_μB_per_formula_unit": 9.91}, "without_it_on_the_same_k_points": {"sizes_of_spin_moments_μB": {"W": 0.61, "Fe": 2.55, "Ru": 0.85}, "net_spin_moment_μB_per_formula_unit": 9.91}, "list_of_orders": [{"order": "parallel spins on Fe with W opposed", "energy_meV_per_magnetic_atom": 0}, {"order": "spins opposed in 1/4 of the Fe–Fe pairs at 2.37 Å and half at 4.10 Å", "energy_meV_per_magnetic_atom": 103}, {"order": "spins opposed in 1/3 of the Fe–Fe pairs at 2.37 Å and 2/3 at 4.10 Å", "energy_meV_per_magnetic_atom": 154}, {"order": "spins opposed in 2/3 of the Fe–Fe pairs at 2.37 Å and 1/3 at 4.10 Å", "energy_meV_per_magnetic_atom": 262}]}, "ground_state": {"method": "r²SCAN", "program": "dft", "energy_above_hull_meV_per_atom": 144}, "notes_on_the_results": {"notes": ["By their coarse meshes of k-points, the list's energies can be several meV off.", "The polarisation is averaged over about 0.1 eV, and is negative since it favours the minority spin.", "This is the lowest state found from nine collinear starts. The list's distances and energies, per Fe, are from rougher runs with fewer k-points, on the structure relaxed from parallel spins. With the two compared states relaxed and with the full k-points, the best other state whose large spins aren't parallel lies 78 meV per Fe higher. The list leaves out further states, from +153 up."]}}